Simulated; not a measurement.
{"formula": "Ti2Fe2CoPtAl2", "space_group": "P-4m2", "property": "electric field gradients and quadrupole couplings", "method": {"name": "r²SCAN", "program": "dft", "known_error": "These runs use the DFT code's usual PAW data, as the ground state did."}, "notes": ["The gradients are for atoms at rest. Vzz is the tensor's principal value of largest size. A coupling is the size of eQVzz/h, for the isotope's tabulated quadrupole moment Q (Stone, IAEA, INDC(NDS)-0833, 2021). A site's number counts its element's sites in the structure's order.", "Spin–orbit coupling is left out, which can move the gradients at and beside Pt. In our tests it moved some heavy elements' by next to nothing, and Bi's in Bi₂Se₃ by over half.", "We haven't compared a gradient at Pt with measurement, so the known error doesn't cover it.", "The gradients are those of the magnetic state, whose order, uneven filling of the orbitals or slight distortion can give a site a gradient or an asymmetry that the structure's symmetry forbids. Where it makes a site's atoms differ, the largest is given. An NQR line leaves out the hyperfine field of that order, which would split it.", "The remaining notes are on the crystal's structure and ground state.", "r²SCAN puts the magnetic metals Cr, Fe and Co too low in energy beside many of their compounds, so one that has been made can seem unstable, most of all where that element is among its competing phases.", "r²SCAN can give a metal moments that are too large, or that the real one lacks, and can choose the wrong order."], "caution": "Some of these results are doubtful; see the notes after them.", "values": {"sites": {"Ti": {"Vzz_1e21_V_per_m2": 0.61, "asymmetry": 0.56, "isotope": "49Ti", "quadrupole_coupling_size_MHz": 3.65, "highest_NQR_line_MHz": 0.757}, "Fe1": {"Vzz_1e21_V_per_m2": 1.76, "asymmetry": 0.88}, "Fe2": {"Vzz_1e21_V_per_m2": -0.91, "asymmetry": 0.82}, "Co": {"Vzz_1e21_V_per_m2": 1.05, "asymmetry": 0.64, "isotope": "59Co", "quadrupole_coupling_size_MHz": 10.7, "highest_NQR_line_MHz": 2.19}, "Pt": {"Vzz_1e21_V_per_m2": 3.92, "asymmetry": 0.71, "Vzz_axis": "along c"}, "Al": {"Vzz_1e21_V_per_m2": 0.11, "asymmetry": 0.3, "isotope": "27Al", "quadrupole_coupling_size_MHz": 0.407, "highest_NQR_line_MHz": 0.12}}}, "structure": {"cell": {"a": 4.172, "c": 5.987}, "sites": [["Ti", "2g", 0, 0.5, 0.2366], ["Fe", "1a", 0, 0, 0], ["Fe", "1c", 0.5, 0.5, 0.5], ["Co", "1b", 0.5, 0.5, 0], ["Pt", "1d", 0, 0, 0.5], ["Al", "2g", 0, 0.5, 0.7585]], "relaxed_in": "r²SCAN", "starting_structure": "a calculated one from the Open Quantum Materials Database"}, "ground_state": {"method": "r²SCAN", "program": "dft", "energy_above_hull_meV_per_atom": 9, "magnetic_order": "antiferromagnetic", "kind_of_order_is_decided_in_this_method": false}, "notes_on_the_results": {"notes": ["At Pt, a coarser mesh of k-points changes the gradient by 8%.", "By Löwdin's projections in the DFT code, Pt's d orbitals hold 8.91 electrons, and dxy + dx²−y² − (dxz + dyz)/2 − dz² is +0.02, with z along the axis of Vzz. These counts move charge from anions to cations, so they compare only between sites with like neighbours, and to about 0.03 electron. A positive imbalance makes Vzz more positive, but uneven p orbitals, which aren't counted, often outweigh it.", "The gradient at Pt is what is left of large parts that cancel.", "At Ti, Fe1, Fe2, Co and Al, a coarser mesh of k-points may change the gradient by up to a quarter, or by 0.04 × 10²¹ V/m² where it is small.", "Where the asymmetry is near 1, Vzz's sign and axis say little.", "The remaining notes are on the crystal's structure and ground state.", "In its magnetic order, a distortion strains the crystal by up to 0.9%, which is averaged out in the structure that is given."]}, "run_times": {"this_property": ["r²SCAN single point with electric field gradients (16 atoms, 896 k-points, spin-polarised): 4.0 min on 16 vCPUs (Intel Xeon).", "r²SCAN single point with electric field gradients on a coarser k-mesh as a check (16 atoms, 432 k-points, spin-polarised): 5.9 min on 4 vCPUs (Intel Xeon).", "r²SCAN single point (16 atoms, 432 k-points, spin-polarised): 2.9 min on 16 vCPUs (AMD EPYC).", "Together these used 2.2 vCPU-hours."]}}